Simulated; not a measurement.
{"formula": "Cu3Co9O16", "space_group": "C222", "property": "magnetic ground state among collinear orders", "method": {"name": "r²SCAN+U (U = 3 eV on Cu and 2.3 eV on Co)", "program": "dft", "known_error": "On oxides and halides with a U in our tests, it told rightly whether a magnet has a net moment or is an antiferromagnet in 158 of 184, missed measured ordered moments by 0.3 μB on average, and gave an order to 10 of 11 that really have none. Its competing phases and elements may have used any of our builds. Put on one zero, their energies agreed within 0.13 meV per atom in nine of ten, but about one magnetic run in fifty ended in another state."}, "notes": ["The moments are spins alone, and a site's is that within a sphere whose radius is about 0.4 of its atom's shortest bond.", "A label such as Cu1 counts that element's sites, in the structure's order.", "In our tests on ten oxides and oxychlorides of divalent Cu, the gap in r²SCAN with a U missed measured ones by 0.4 eV on average, and was from 1.0 too narrow to 0.4 too wide.", "Where Cu is beyond divalent, the gap and the moments can be false: r²SCAN with a U gave both to LaCuO₃, whose films are paramagnetic metals (Wang et al., arXiv:2504.07369, 2025)."], "caution": "Some of these results are doubtful; see the notes after them.", "values": {"magnetic_order": "antiferromagnetic", "kind_of_order_is_decided_in_this_method": true, "net_moment_μB_per_formula_unit": 0.0, "site_moments_μB": {"Cu1": [0.67, -0.67], "Cu2": [0.67, -0.67], "Co1": [2.45, -2.45], "O1": [0.05, -0.05], "O2": [0.06, -0.06], "O3": [0.03, -0.03], "O4": [0.05, -0.05]}, "list_of_orders": [{"order": "the ground state's order (spins opposed in half of the Co1–Co1 pairs at 5.62 Å and all at 8.26 Å)", "energy_meV_per_magnetic_atom": -8.0}, {"order": "spins opposed in all of the Co1–Co1 pairs at 5.62 Å and all at 8.26 Å", "energy_meV_per_magnetic_atom": -3.9}, {"order": "spins opposed in all of the Co1–Co1 pairs at 5.62 Å and none at 8.26 Å", "energy_meV_per_magnetic_atom": -3.1}, {"order": "spins opposed in half of the Co1–Co1 pairs at 5.62 Å and none at 8.26 Å", "energy_meV_per_magnetic_atom": -1.9}, {"order": "parallel spins on Co1 with Cu1 and Cu2 opposed", "energy_meV_per_magnetic_atom": 0}]}, "structure": {"cell": {"a": 7.644, "b": 8.253, "c": 8.254}, "sites": [["Cu", "2a", 0, 0, 0], ["Cu", "4k", 0.25, 0.25, 0.7501], ["Co", "2c", 0.5, 0, 0.5], ["Co", "8l", 0.1256, 0.3754, 0.125], ["Co", "8l", 0.1242, 0.1256, 0.3747], ["O", "8l", 0.1235, 0.3942, 0.8942], ["O", "8l", 0.1244, 0.1057, 0.6057], ["O", "8l", 0.1302, 0.3575, 0.3568], ["O", "8l", 0.1257, 0.1447, 0.1441]], "relaxed_in": "r²SCAN+U (U = 3 eV on Cu and 2.3 eV on Co)", "starting_structure": "a calculated one from the Materials Project"}, "ground_state": {"method": "r²SCAN+U", "program": "dft", "energy_above_hull_meV_per_atom": 5}, "notes_on_the_results": {"notes": ["By their coarse meshes of k-points, the list's energies can be several meV off.", "Spins are opposed in 3/4 of the Co1–Cu2 pairs at 3.49 Å and in 3/4 of the Cu1–Cu2 pairs at 3.49 Å. The spins form (111) layers 1.2 to 3.5 Å apart, two up and two down.", "This is the lowest state found from 24 collinear starts. The list's distances and energies, per magnetic atom, are from rougher runs with fewer k-points, on the structure relaxed from parallel spins. With the two compared states relaxed and with the full k-points, this state lies 8.7 meV per magnetic atom below the state whose large Co spins are parallel. The list leaves out further states, from −2.5 up. The atoms that count as magnetic here are all of the Cu and 1/9 of the Co.", "In its magnetic order, a distortion shifts atoms by up to 0.01 Å, which is averaged out in the structure that is given. Before that averaging, Cu2 has 4 O (1 at 1.93, 2 at 1.94 and 1 at 1.95 Å).", "The electrons with a U may settle in several states, and this is the lowest that a search found in this cell. A run that starts from free atoms' orbitals, with high parallel spins, ends instead in a metal. That lies 205 meV per atom above the lowest state that a search of the orbitals finds, with both on a starting guess that a learned potential had relaxed and DFT hadn't."]}}